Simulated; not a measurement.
{"formula": "KAu(IO3)4", "space_group": "P1", "property": "band gap", "method": {"name": "HSE06, without phonons or spin–orbit coupling, but for the values that name the coupling", "program": "dft", "known_error": "In our tests on 150 semiconductors to which it gave 1 to 4 eV, HSE06 missed the measured gap by 0.3 eV on average, and was up to about 1 eV too narrow in ionic ones."}, "notes": ["HSE06's band edges were sought on its k-mesh, at points where the ground state's bands lie at or near their edges, and where its own levels pointed to a narrower gap. So a place that symmetry doesn't fix is usually taken from those bands, and is only rough.", "The change that spin–orbit coupling makes to the gap is from HSE06 made self-consistent with it.", "Coordinates of k are in the reciprocal axes of the conventional cell."], "values": {"band_gap_eV": 3.59, "gap_type": "indirect", "valence_top_at": "zone-boundary point k = (0.5, −0.5, 0)", "conduction_bottom_at": "zone-boundary point k = (0, 0.5, −0.5)", "least_direct_gap_eV": 3.64, "least_direct_gap_at": "near k = (0.2, 0.38, −0.34)", "band_gap_with_spin_orbit_eV": 3.61, "least_direct_gap_with_spin_orbit_eV": 3.64}, "structure": {"cell": {"a": 5.745, "b": 7.258, "c": 8.151, "alpha": 105.17, "beta": 93.59, "gamma": 112.18}, "sites": [["K", "1a", 0.0011, 0.0013, 0.0015], ["Au", "1a", 0.223, 0.9982, 0.4874], ["I", "1a", 0.3102, 0.6874, 0.699], ["I", "1a", 0.3171, 0.6434, 0.1785], ["I", "1a", 0.6206, 0.3458, 0.8588], ["I", "1a", 0.6921, 0.3085, 0.3505], ["O", "1a", 0.0327, 0.4028, 0.1152], ["O", "1a", 0.075, 0.7651, 0.5874], ["O", "1a", 0.1213, 0.8012, 0.2496], ["O", "1a", 0.1604, 0.6825, 0.8866], ["O", "1a", 0.2918, 0.2016, 0.7205], ["O", "1a", 0.3491, 0.231, 0.3839], ["O", "1a", 0.4494, 0.6528, 0.388], ["O", "1a", 0.4902, 0.3293, 0.0536], ["O", "1a", 0.5697, 0.9425, 0.7758], ["O", "1a", 0.6293, 0.5988, 0.8675], ["O", "1a", 0.6758, 0.0567, 0.2336], ["O", "1a", 0.8312, 0.3303, 0.564]], "relaxed_in": "r²SCAN", "starting_structure": "a calculated one from the Materials Project"}, "ground_state": {"method": "r²SCAN", "program": "dft", "energy_above_hull_meV_per_atom": 0, "band_gap_eV": 2.56, "band_gap_with_spin_orbit_eV": 2.54, "magnetic_order": "none"}, "run_times": {"this_property": ["HSE06 single point with band energies, 2 runs (18 atoms): 56 s (18 k-points, bands at 5 k-points) and 65 s (36 k-points, bands at 8 k-points) on 16 vCPUs (AMD EPYC).", "HSE06+SOC single point with band energies (18 atoms, 18 k-points, bands at 5 k-points): 7.1 min on 32 vCPUs (Intel Xeon).", "Together these used 4.3 vCPU-hours."]}}